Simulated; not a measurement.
{"formula": "Y5InSe4", "space_group": "I4/m", "property": "orbital make-up of the electronic states", "method": {"name": "r²SCAN+rVV10, with Löwdin's projections of the states", "program": "our DFT code", "known_error": "In our tests on 61 crystals, our DFT code and VASP agreed within 0.05 eV on a centre and 1 point on a share nine times in ten, but another choice of orbitals often changes a share by 10 to 60% of itself, and typically moves a centre by 0.1 eV, or by 0.3 for an early metal's d and 0.7 for a metal's p."}, "notes": ["Our DFT code projects the states on free atoms' orbitals, made orthogonal by Löwdin's method, and our own script averages over energy, so counts and shares are approximate.", "A shell's centre is the mean energy of the middle 80% of its filled states, over all its element's atoms, and its marks are the means around their 10% and 90% points. Its count includes its share of the bonds, so a formally empty shell has one too.", "Energies are from the Fermi level, and states are counted down to −17 eV. A shell may have gaps between its marks, so its centre is a mean and needn't be a level. Weight in a distant band can pull a mark far out, and the centre too.", "Densities of states are of both spins, and are converged to about 5%, except beside narrow peaks and in dips. Those at the Fermi level are averaged over about 0.1 eV, so beside a steep edge they take in its tail.", "The rest of the states lies in shells that aren't named, such as most elements' outer s, or in no orbital, as between the atoms. Most metals' empty p shells aren't projected on, so their neighbours' counts and shares take in part of that weight.", "The d shell of Y is wide enough to take in part of the neighbours' states, so its weight in the filled states and at the Fermi level can be too high.", "These states are calculated without spin–orbit coupling, which would split In 5p and Se 4p."], "values": {"filled_shells": {"Y 4d": {"electrons_per_atom": 2.1, "centre_eV": null, "lower_mark_eV": null, "upper_mark_eV": -0.6}, "In 5s": {"electrons_per_atom": 1.2, "centre_eV": -5.84, "lower_mark_eV": -6.8, "upper_mark_eV": -4.6}, "In 5p": {"electrons_per_atom": 2.6, "centre_eV": -1.46, "lower_mark_eV": -4.2, "upper_mark_eV": -0.7}, "Se 4p": {"electrons_per_atom": 4.6, "centre_eV": -4.98, "lower_mark_eV": -6.1, "upper_mark_eV": -4.2}}, "states_at_the_fermi_level_per_eV_per_atom": 0.32, "mean_states_per_eV_per_atom_in_ranges_from_the_fermi_level": {"−1.5 to 0 eV": 0.41, "−0.3 to 0 eV": 0.28, "0 to 0.3 eV": 0.38, "0 to 1.5 eV": 0.58}, "shares_at_the_fermi_level_percent": {"Y 4d": 78, "In 5p": 8, "Se 4p": 8, "the rest": 6}, "states_at_the_fermi_level_per_eV_per_atom_of_its_element": {"Y 4d": 0.5, "In 5s": 0.005, "In 5p": 0.27, "Se 4p": 0.061}}, "structure": {"cell": {"a": 9.245, "c": 5.836}, "sites": [["Y", "2a", 0, 0, 0], ["Y", "8h", 0.1972, 0.3997, 0], ["In", "2b", 0, 0, 0.5], ["Se", "8h", 0.1001, 0.6983, 0]], "relaxed_in": "r²SCAN+rVV10", "starting_structure": "a calculated one from the Alexandria database"}, "ground_state": {"method": "r²SCAN+rVV10", "program": "our DFT code", "energy_above_hull_meV_per_atom": 0, "magnetic_order": "none"}, "notes_on_the_results": {"notes": ["Part of Y 4d lies far down, among the s bands, which pull its lower mark down to −9.6 eV, and can pull its centre too, which comes out at −3.38 eV, so neither is given as a value.", "Within 1.5 eV of the Fermi level the density of states, per eV and atom and averaged over about 0.1 eV, is highest (0.87) at −1.35 eV. It stays above half of that from −1.73 to −1.07 eV, which reaches beyond those 1.5 eV. Within 1.5 eV of the Fermi level it is lowest (0.21) at −0.50 eV."]}, "run_times": {"this_property": ["Our DFT code, r²SCAN+rVV10 single point with density of states (10 atoms, 7×7×7 k-mesh, 13×13×13 k-mesh for the density of states): 28 s on 16 vCPUs (AMD EPYC)."]}}